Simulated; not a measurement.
{"formula": "Ti6Nb5Pt", "space_group": "Immm", "property": "plasma frequency and Fermi velocity", "method": {"name": "r²SCAN", "program": "The DFT code and BoltzTraP2 26.3.1", "known_error": "In our tests on 28 metals, its plasma frequencies missed the measured ones by 13% in the median and were mostly too high, most of all in the magnets Fe and FeSn, at 1.7 and 2.6 times the measured."}, "notes": ["BoltzTraP2 interpolated the bands from 3112 irreducible k-points. The sums over the Fermi surface are at 300 K, without spin–orbit coupling. The plasma frequency is Drude's, unscreened. All electrons are taken to have one mean free path λ, which isn't calculated. Correlations that make electrons heavier are left out."], "structure": {"cell": {"a": 4.565, "b": 6.595, "c": 13.499}, "sites": [["Ti", "4g", 0, 0.2662, 0], ["Ti", "8l", 0, 0.2421, 0.3362], ["Nb", "2b", 0, 0.5, 0.5], ["Nb", "4i", 0, 0, 0.1586], ["Nb", "4j", 0.5, 0, 0.3252], ["Pt", "2c", 0.5, 0.5, 0]], "relaxed_in": "r²SCAN", "starting_structure": "a calculated one from the Alexandria database"}, "values": {"plasma_frequency_eV": 4.08, "rms_fermi_velocity_1e5_m_per_s": 2.72, "resistivity_times_mean_free_path_1e-16_ohm_m2": 8.77, "lowest_plasma_frequency_eV": 3.51, "highest_plasma_frequency_eV": 4.68, "resistivity_times_mean_free_path_along_best_axis_1e-16_ohm_m2": 6.82, "resistivity_times_mean_free_path_along_worst_axis_1e-16_ohm_m2": 11.3}, "ground_state": {"method": "r²SCAN", "program": "dft", "energy_above_hull_meV_per_atom": 90, "magnetic_order": "none"}, "notes_on_the_results": {"notes": ["The plasma frequency is 4.68 eV along b, 3.96 along c and 3.51 along a, with a root mean square of 4.08. On their own k-mesh, these sums have 1.46 states per eV and atom at the Fermi level.", "The resistivity times λ is 6.82 × 10⁻¹⁶ Ω m² along b, 9.33 along c and 11.3 along a, with a harmonic mean of 8.77."]}, "run_times": {"this_property": ["r²SCAN single point with band energies, 12 runs (12 atoms, 240 k-points): from 11 s (bands at 171 k-points) to 67 s (bands at 1,037 k-points) on 16 vCPUs, summing to 5.5 min.", "BoltzTraP2, band interpolation and Boltzmann transport, 5 runs (12 atoms, 14 bands): from 6 s (438 irreducible k-points) to 75 s (3,112 irreducible k-points) on 4 vCPUs (AMD EPYC), summing to 1.8 min.", "Together these used 96 vCPU-minutes."]}}